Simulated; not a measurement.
{"formula": "C2H10N2Nd2O16S4", "space_group": "P-1", "property": "effective masses", "method": {"name": "r²SCAN+rVV10 without spin–orbit coupling or phonons, as the bare bands' conductivity masses, averaged over each edge's carriers at 300 K", "program": "Our DFT code and BoltzTraP2 26.3.1"}, "notes": ["A carrier's mass is the harmonic mean over directions.", "The distance to the next band is the least at one k-point, among the states within 0.1 eV of the edge.", "Real 4f levels, which are left out, can lie within the gap, and then take the place of a band edge.", "Values are capped at 50 mₑ. A heavier mass is only rough, and the interpolation's noise can make it far too light.", "Coordinates of k are in the reciprocal axes of the conventional cell.", "The remaining notes are on the crystal's structure and ground state.", "Nd is calculated as trivalent, with its 4f electrons held in the core, so their moment and levels are left out. Its PAW file is pslibrary's, regenerated with an added f projector that was set by agreement with VASP.", "The gap in r²SCAN+rVV10 is usually too narrow, but the 4f levels that are left out, above all Pr's and Tb's, can really lie inside a wide gap, and make the real one narrower still."], "caution": "Some of these results are doubtful; see the notes after them.", "structure": {"cell": {"a": 5.447, "b": 7.15, "c": 9.681, "alpha": 86.56, "beta": 82.7, "gamma": 80.14}, "sites": [["N", "2i", 0.2188, 0.2656, 0.0085], ["H", "2i", 0.0656, 0.4386, 0.8482], ["H", "2i", 0.0882, 0.1758, 0.0243], ["H", "2i", 0.2624, 0.5414, 0.9429], ["H", "2i", 0.2913, 0.276, 0.1009], ["H", "2i", 0.365, 0.2077, 0.9379], ["Nd", "2i", 0.2062, 0.2214, 0.4597], ["C", "2i", 0.1133, 0.456, 0.952], ["S", "2i", 0.2917, 0.8399, 0.7452], ["S", "2i", 0.2989, 0.7143, 0.3343], ["O", "2i", 0.1006, 0.7381, 0.7034], ["O", "2i", 0.1251, 0.5751, 0.386], ["O", "2i", 0.1547, 0.8974, 0.3935], ["O", "2i", 0.202, 0.9359, 0.8742], ["O", "2i", 0.3391, 0.7303, 0.1839], ["O", "2i", 0.3695, 0.9731, 0.6283], ["O", "2i", 0.4661, 0.3418, 0.6029], ["O", "2i", 0.4707, 0.2968, 0.2418]], "relaxed_in": "r²SCAN+rVV10", "starting_structure": "a measured one from the Crystallography Open Database"}, "values": {"electron_mass_mₑ": 4.4, "electron_masses_by_direction_mₑ": {"at 13° from the normal to the bc plane": 2.3, "at 11° from b": 4.3, "normal to the ab plane": "over 50"}, "electron_mass_within_layers_mₑ": 3.0, "electron_density_of_states_mass_mₑ": 4.5, "effective_density_of_conduction_states_at_300_K_per_cm3": 2.4e+20, "conduction_bottom_at": "Γ", "distance_to_the_next_conduction_band_eV": 0.16, "hole_mass_mₑ": 14, "hole_masses_by_direction_mₑ": {"at 16° from a": 6.7, "at 16° from the normal to the ab plane": 23, "at 7° from the normal to the ac plane": 38}, "hole_mass_within_layers_mₑ": 12, "hole_density_of_states_mass_mₑ": 13, "effective_density_of_valence_states_at_300_K_per_cm3": 1.1e+21, "valence_top_at": "near k = (0.04, −0.3, 0.43)", "distance_to_the_next_valence_band_eV": 0.0}, "ground_state": {"method": "r²SCAN+rVV10", "program": "our DFT code", "energy_above_hull_meV_per_atom": 50, "magnetic_order_without_4f_moments": "none"}, "notes_on_the_results": {"notes": ["Electrons, whose edge lies at Γ: 2.26 mₑ at 13° from the normal to the bc plane, 4.34 at 11° from b and 71 normal to the ab plane, with a harmonic mean of 4.36. Within the layers the mass runs from 2.26 mₑ at 13° from the normal to the bc plane to 4.35 at 11° from b, with a harmonic mean of 2.97. Their density-of-states mass, with all bands and valleys, is 4.51 mₑ. At the edge's own wavevector, the next band lies 0.38 eV higher. Among the states within 0.1 eV of the edge, that vertical distance falls to about 0.16 eV."], "on_the_method": {"known_error": "We have no test on bands as narrow as its electrons' and holes', whose masses depend strongly on the functional, and whose real carriers often hop as small polarons."}}, "run_times": {"this_property": ["Our DFT code, r²SCAN+rVV10 single point with band energies, 6 runs (36 atoms, 30 k-points): from 8 s (bands at 1 k-point) to 49 s (bands at 320 k-points) on 16 vCPUs (AMD EPYC), summing to 2.4 min.", "BoltzTraP2, band interpolation and Boltzmann transport (36 atoms, 12 bands, 377 irreducible k-points): 7 s on 4 vCPUs (Intel Xeon).", "Together these used 39 vCPU-minutes."]}}